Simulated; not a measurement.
{"formula": "LuNiC2", "space_group": "Amm2", "property": "relaxed structure and ground state", "method": {"name": "vdW-DF2", "program": "VASP 6.6.1", "in_general": "The crystal is relaxed with density functional theory in VASP, a plane-wave PAW code, using vdW-DF2, a nonlocal van der Waals functional, with spin. DFT starts from a learned potential's guess (PET-MAD or PET-OMat) where that lies near the starting structure, and from the starting structure too where the guess goes far. A few collinear magnetic orders are tried wherever a moment survives, and the relaxation keeps the starting symmetry unless such an order lowers it. All this is at 0 K, for perfectly ordered crystals, without zero-point energy, spin–orbit coupling or a Hubbard U. VASP gives the energies, forces and stresses, and our own optimiser moves the atoms and the cell, with the stress corrected for the finite cutoff."}, "values": {"volume_Å3_per_atom": 12.46, "density_g_per_cm3": 8.59, "formation_energy_eV_per_atom": -0.259, "band_gap_eV": 0.0, "magnetic_order": "none"}, "structure": {"cell": {"a": 3.572, "b": 4.546, "c": 6.137}, "sites": [["Lu", "2a", 0, 0, 0], ["Ni", "2b", 0.5, 0, 0.385], ["C", "4e", 0.5, 0.1497, 0.6973]], "relaxed_in": "vdW-DF2", "starting_structure": "a calculated one from the Materials Project", "before_relaxation": {"space_group": "Amm2", "cell": {"a": 3.448, "b": 4.457, "c": 5.914}, "sites": [["Lu", "2a", 0, 0, 0], ["Ni", "2b", 0.5, 0, 0.3907], ["C", "4e", 0.5, 0.1541, 0.7007]]}}, "notes_on_the_results": {"notes": ["Relaxed LuNiC₂: space group Amm2, 4 atoms in the primitive cell, 12.46 Å³ per atom, 8.59 g/cm³", "Neighbours: Lu has 8 C (4 at 2.67 and 4 at 2.68 Å) and 6 Ni (2 at 2.96 and 4 at 2.98 Å). Ni has 4 C (2 at 1.97 and 2 at 2.03 Å) and 6 Lu (2 at 2.96 and 4 at 2.98 Å). C has 1 C at 1.36 Å, 2 Ni at 1.97 and 2.03 Å and 4 Lu (2 at 2.67 and 2 at 2.68 Å). The shortest Lu–Lu distance is 3.57 Å and Ni–Ni 3.57 Å.", "Formation energy: −0.259 eV per atom, from hcp Lu (space group P6_3/mmc), ferromagnetic fcc Ni (space group Fm-3m) and graphite (space group P6_3/mmc).", "Magnetism: no moments. No lower state came from starting with parallel spins.", "Band gap (vdW-DF2): none, so it is a metal. The density of states at the Fermi level, averaged over about 0.1 eV, is 0.29 per eV per atom."]}, "run_times": {"this_calculation": ["VASP, vdW-DF2 single point, 4 runs (4 atoms, light settings): from 29 s (105 k-points, spin-polarised) to 42 s (504 k-points, spin-polarised) on 16 vCPUs, summing to 2.4 min.", "The learned potential PET-OMat, finite-difference Hessian to precondition DFT's relaxation, 2 runs (4 atoms): 10 to 13 s each on 4 vCPUs (AMD EPYC).", "VASP, vdW-DF2 relaxation, 2 runs (4 atoms): 2.5 min (448 k-points, 5 steps) and 3.9 min (2,352 k-points, 3 steps) on 16 vCPUs (Intel Xeon).", "VASP, vdW-DF2 single point with band energies (4 atoms, 900 k-points, bands at 352 k-points): 60 s on 16 vCPUs (Intel Xeon).", "Together these used 2.7 vCPU-hours."]}}